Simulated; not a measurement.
{"material": "amorphous SiO₂/largely crystalline HfO₂ with an oxide layer of 50% Gd and 50% Yb", "family": "dipole layers between amorphous silica and largely crystalline hafnia", "design": {"dopant": "Gd", "codopant": "Yb", "share": 50}, "added_cations_1e14_per_cm2": {"Gd": 3.63, "Yb": 3.63}, "method": "Learned potentials made this structure. NEP89 quenched the two films, and PET-MAD relaxed them, and then, with every mass set to 25 u, melted the middle of the stack at 5000 K, held it at 3200 K for 4.5 ps, cooled it to 1400 K in 9 ps and then to 100 K, and relaxed it. r²SCAN in VASP at 420 eV (PAW, Γ point, dipole correction) then relaxed it for up to 12 steps, towards 0.12 eV/Å. Atoms tagged 0 stayed where the potentials put them, and those tagged 2 moved as one body. A threshold shift is the vacuum step of a blank, which is the same stack with a layer of HfO₂, less this stack's. The learned potential is poor for open 4f shells, so it melted Y in place of Gd, and only the DFT relaxation tells the two apart. There Gd is trivalent, with its 4f electrons held in the core, so their levels are left out of the gap. The learned potential is poor for open 4f shells, so it melted Lu in place of Yb, and only the DFT relaxation tells the two apart. There Yb is trivalent, with its 4f electrons held in the core, so their levels are left out of the gap. Our DFT code has no PAW file of Eu, Gd or Yb with 4f in the core, so VASP calculated these cells. The undoped ones are our DFT code's.", "check_against_measurements": "This method missed its check: for six elements, differences between mean shifts were 0.32 V off, where 0.25 was allowed and predicting no change gives 0.44. That supports a large change's direction, and not its size. The other quantities are unchecked. Measured with Gd alone, in other stacks: about −0.35 V from a cap of unknown dose, though +0.11 V without the gate's silicon overlayer (Caraveo-Frescas et al., Applied Physics Letters, 2012). No measured shift was compared for Yb.", "limits": "There is no silicon channel, gate metal or fixed charge, and the layer was put at the interface by hand. The potentials have no explicit long-range electrostatics. PET-MAD's energies favour large dipoles more than r²SCAN's do, so it probably exaggerates differences between layers. The slab's free faces can set its gap. The melt's height is fixed by an assumed volume for each oxide, which the added thickness mostly repeats.", "note": "This is one small glass. Its step scatters from glass to glass by 0.6 to 1.2 V, depending on the layer, so only the mean of many is a prediction. A state's shares are of its weight inside VASP's PAW spheres, and another division would give other shares.", "zero_of_the_shifts": "The blank only adds HfO₂ to HfO₂, which should shift nothing, yet its vacuum step lies 0.26 ± 0.05 V from that of the stack with no layer, for an unknown cause. So the zero of these shifts is unsure by about that much, and those from the blank were mostly more negative than the measured ones.", "threshold_shift_of_all_cells_V": {"mean": -0.424, "standard_error": 0.083, "cells": 128, "mean_from_the_stack_with_no_layer": -0.159}, "r2SCAN": {"vacuum_step_hafnia_less_silica_eV": -1.896, "slab_gap_eV": 3.51, "highest_filled_state_shares": {"O": 0.9, "Si": 0.01, "Hf": 0.0, "Yb": 0.05, "Gd": 0.04}, "lowest_empty_state_shares": {"O": 0.14, "Si": 0.0, "Hf": 0.86, "Yb": 0.0, "Gd": 0.0}, "threshold_shift_V": 0.53, "largest_force_left_eV_per_angstrom": 0.288, "dopants": {"Gd": {"effective_coordination_number": 5.11, "oxygen_bond_angstrom": 2.282, "share_of_its_oxygens_on_Si": 0.56, "share_of_its_oxygens_on_Hf": 0.5}, "Yb": {"effective_coordination_number": 5.27, "oxygen_bond_angstrom": 2.209, "share_of_its_oxygens_on_Si": 0.53, "share_of_its_oxygens_on_Hf": 0.42}}, "Si_O_Si_bridges": 40, "oxygens_on_one_Si": 16, "O_O_bonds": 0}, "structure_from_the_learned_potentials": {"cell_angstrom": [10.5, 10.5, 29.0], "elements": "O O O O O Si Si O Si Si Si Si O O O O O O Si O O O Si O Si Si O Si Si O O O O O O Si O O O O Si O O O O Si Si Si O O O Si Si Si O O O O O O O Si O O O Si O O Si Si O O Hf O O O Hf Hf O O O O Hf O O Hf O O Hf O Hf O O O Hf O O O O O Hf Hf O O O O O O O Hf O O O O O O O Hf Hf Hf Hf O O O O O Hf O O Hf Hf O O Hf Hf O O Hf Hf O Hf Hf O O Yb O O Yb O O O Gd O O Gd Yb Gd O O O O O Yb Gd", "tags": "00011101110100101100001110110011101000110001010010101100001001111000111112211211212111211122221112222112222221121112112221112222221211211211122111111111111111111111", "positions_angstrom": [[0.65, 7.372, 8.521], [7.923, 1.244, 8.75], [8.606, 9.774, 5.737], [1.839, 3.029, 12.846], [3.199, 10.36, 10.678], [7.975, 6.632, 9.911], [7.054, 9.508, 6.179], [7.081, 6.662, 11.281], [8.214, 2.795, 9.125], [6.584, 5.815, 12.642], [3.577, 5.791, 7.112], [4.676, 0.462, 11.081], [9.646, 9.429, 8.044], [1.666, 3.479, 5.185], [8.969, 7.925, 10.037], [0.365, 2.667, 7.283], [0.708, 4.909, 11.279], [4.176, 10.152, 14.964], [6.63, 6.561, 6.915], [2.725, 1.775, 6.806], [2.504, 6.864, 6.512], [7.392, 6.573, 8.359], [1.181, 1.56, 12.759], [2.26, 0.578, 13.442], [6.265, 2.907, 11.742], [6.426, 0.661, 8.487], [5.565, 0.328, 9.765], [9.768, 4.229, 10.88], [10.016, 9.482, 6.476], [9.395, 3.806, 5.412], [9.673, 2.999, 9.804], [8.936, 5.356, 10.08], [8.844, 2.754, 17.884], [0.58, 0.2, 6.293], [6.969, 2.136, 13.028], [1.262, 1.297, 7.296], [8.175, 3.65, 7.725], [7.003, 2.709, 5.486], [7.048, 3.028, 10.296], [4.732, 6.636, 10.187], [0.353, 3.848, 6.136], [1.536, 0.612, 8.725], [5.041, 6.431, 7.203], [1.047, 1.222, 11.188], [3.737, 4.37, 6.366], [2.744, 9.802, 14.341], [5.783, 1.675, 5.795], [3.136, 2.977, 5.801], [9.205, 3.724, 12.25], [4.432, 2.27, 5.068], [4.871, 1.995, 11.588], [7.929, 3.869, 6.138], [3.315, 5.911, 10.078], [1.642, 0.102, 10.226], [6.676, 9.743, 7.752], [6.801, 7.912, 6.01], [5.627, 1.62, 7.429], [6.175, 0.134, 5.353], [5.636, 8.658, 17.385], [0.434, 5.36, 6.753], [0.163, 8.031, 6.06], [10.235, 8.503, 9.235], [0.705, 9.263, 10.326], [5.457, 6.769, 13.364], [5.245, 9.934, 12.204], [0.928, 6.899, 6.966], [2.892, 5.455, 8.543], [7.207, 5.324, 6.028], [8.199, 1.674, 16.903], [2.082, 4.421, 12.072], [3.207, 4.48, 10.927], [2.784, 8.536, 13.294], [10.12, 4.23, 17.462], [1.433, 0.215, 21.919], [10.177, 8.321, 23.929], [6.121, 3.958, 18.854], [4.952, 8.152, 19.205], [3.18, 1.632, 22.403], [1.053, 5.972, 17.694], [10.077, 0.356, 20.061], [6.682, 0.262, 23.874], [9.638, 4.467, 15.534], [10.178, 6.88, 22.406], [6.775, 2.215, 16.182], [6.477, 6.752, 20.266], [8.47, 6.663, 19.647], [4.929, 7.995, 22.116], [3.074, 1.534, 20.32], [2.237, 2.662, 18.551], [4.306, 1.918, 18.048], [4.93, 9.468, 23.504], [8.44, 5.467, 21.92], [3.179, 0.263, 23.876], [8.426, 7.993, 22.118], [5.423, 3.3, 17.182], [0.714, 3.881, 19.308], [1.248, 8.536, 18.622], [6.676, 8.321, 23.932], [4.929, 2.746, 22.112], [6.681, 5.511, 23.875], [4.93, 4.218, 23.503], [1.568, 5.744, 19.639], [6.198, 9.565, 19.866], [10.182, 5.512, 23.879], [3.18, 5.513, 23.877], [3.18, 8.323, 23.93], [8.44, 0.215, 21.92], [1.432, 5.465, 21.92], [10.182, 0.261, 23.877], [1.478, 10.175, 19.676], [7.286, 7.038, 16.081], [8.43, 2.744, 22.117], [3.617, 9.623, 19.462], [1.492, 0.899, 18.211], [9.721, 8.155, 13.44], [1.429, 7.993, 22.119], [9.125, 1.417, 15.638], [7.644, 8.803, 16.879], [3.178, 6.883, 22.405], [6.677, 6.882, 22.406], [1.43, 9.468, 23.505], [3.331, 6.795, 20.25], [0.735, 6.662, 15.052], [8.372, 8.506, 18.919], [4.934, 0.219, 21.919], [10.181, 3.071, 23.927], [8.43, 9.467, 23.505], [6.678, 3.072, 23.929], [1.432, 2.744, 22.116], [1.432, 4.217, 23.504], [8.142, 10.442, 19.81], [3.182, 3.071, 23.929], [3.039, 7.182, 16.187], [1.204, 7.92, 16.7], [6.679, 1.634, 22.404], [10.334, 6.689, 20.321], [1.593, 3.452, 16.825], [8.433, 4.217, 23.504], [4.872, 0.722, 19.768], [6.747, 1.449, 20.272], [4.947, 5.193, 19.815], [10.181, 1.63, 22.403], [4.931, 5.468, 21.918], [3.215, 4.334, 19.376], [8.77, 3.072, 14.087], [8.784, 5.57, 18.15], [7.847, 0.337, 17.783], [9.048, 6.594, 14.911], [9.647, 8.469, 16.344], [1.495, 9.535, 15.382], [4.53, 4.636, 16.039], [5.982, 0.391, 14.137], [2.323, 5.431, 13.309], [7.515, 9.784, 15.103], [1.084, 7.258, 12.759], [5.132, 6.821, 16.08], [2.282, 5.153, 15.533], [10.254, 1.406, 13.453], [4.93, 6.345, 18.211], [7.762, 5.434, 13.671], [2.445, 6.997, 10.984], [5.891, 4.406, 12.178], [4.377, 7.867, 11.885], [9.8, 9.994, 14.628]]}, "structure_after_r2SCAN": {"cell_angstrom": [10.5, 10.5, 29.0], "elements": "O O O O O Si Si O Si Si Si Si O O O O O O Si O O O Si O Si Si O Si Si O O O O O O Si O O O O Si O O O O Si Si Si O O O Si Si Si O O O O O O O Si O O O Si O O Si Si O O Hf O O O Hf Hf O O O O Hf O O Hf O O Hf O Hf O O O Hf O O O O O Hf Hf O O O O O O O Hf O O O O O O O Hf Hf Hf Hf O O O O O Hf O O Hf Hf O O Hf Hf O O Hf Hf O Hf Hf O O Yb O O Yb O O O Gd O O Gd Yb Gd O O O O O Yb Gd", "tags": "00011101110100101100001110110011101000110001010010101100001001111000111112211211212111211122221112222112222221121112112221112222221211211211122111111111111111111111", "positions_angstrom": [[0.65, 7.372, 8.521], [7.923, 1.244, 8.75], [8.606, 9.774, 5.737], [1.938, 3.143, 12.725], [3.16, 10.309, 10.62], [7.982, 6.606, 9.879], [7.054, 9.508, 6.179], [7.052, 6.604, 11.199], [8.133, 2.804, 9.117], [6.334, 5.873, 12.504], [3.577, 5.791, 7.112], [4.6, 0.509, 11.013], [9.646, 9.429, 8.044], [1.666, 3.479, 5.185], [9.002, 7.882, 10.071], [0.365, 2.667, 7.283], [0.88, 4.697, 10.753], [3.957, 9.866, 14.898], [6.63, 6.561, 6.915], [2.725, 1.775, 6.806], [2.504, 6.864, 6.512], [7.392, 6.573, 8.359], [1.196, 1.715, 12.794], [2.298, 0.811, 13.577], [6.071, 2.994, 11.586], [6.426, 0.661, 8.487], [5.568, 0.335, 9.768], [9.834, 4.263, 10.749], [10.016, 9.482, 6.476], [9.395, 3.806, 5.412], [9.529, 2.897, 9.923], [8.97, 5.341, 9.923], [8.251, 2.971, 17.59], [0.58, 0.2, 6.293], [6.854, 2.278, 12.838], [1.262, 1.297, 7.296], [8.175, 3.65, 7.725], [7.003, 2.709, 5.486], [6.885, 3.106, 10.164], [4.616, 6.933, 10.124], [0.353, 3.848, 6.136], [1.536, 0.612, 8.725], [5.041, 6.431, 7.203], [1.045, 1.184, 11.266], [3.737, 4.37, 6.366], [2.474, 9.846, 14.291], [5.783, 1.675, 5.795], [3.136, 2.977, 5.801], [9.466, 4.198, 12.282], [4.432, 2.27, 5.068], [4.687, 2.072, 11.44], [7.929, 3.869, 6.138], [3.274, 6.06, 10.03], [1.594, 0.109, 10.232], [6.676, 9.743, 7.752], [6.801, 7.912, 6.01], [5.627, 1.62, 7.429], [6.175, 0.134, 5.353], [5.231, 8.809, 17.194], [0.434, 5.36, 6.753], [0.163, 8.031, 6.06], [10.225, 8.495, 9.224], [0.637, 9.285, 10.342], [5.215, 6.873, 13.168], [5.106, 10.051, 12.208], [0.928, 6.899, 6.966], [2.892, 5.455, 8.543], [7.207, 5.324, 6.028], [7.638, 1.836, 16.651], [2.038, 4.532, 11.904], [3.347, 4.711, 10.992], [2.355, 8.722, 13.095], [9.596, 4.417, 17.308], [0.851, 0.428, 21.671], [9.596, 8.534, 23.681], [5.551, 4.171, 18.673], [4.426, 8.361, 18.95], [2.598, 1.845, 22.154], [0.53, 6.144, 17.488], [9.512, 0.511, 19.838], [6.1, 0.475, 23.626], [9.353, 4.702, 15.374], [9.596, 7.094, 22.158], [6.118, 2.236, 16.052], [5.899, 6.958, 20.041], [7.901, 6.81, 19.452], [4.347, 8.208, 21.867], [2.505, 1.698, 20.103], [1.685, 2.84, 18.375], [3.721, 2.145, 17.864], [4.348, 9.681, 23.256], [7.859, 5.68, 21.672], [2.598, 0.476, 23.627], [7.845, 8.206, 21.87], [4.883, 3.484, 17.006], [0.154, 4.075, 19.124], [0.716, 8.706, 18.441], [6.094, 8.534, 23.684], [4.347, 2.96, 21.864], [6.099, 5.724, 23.626], [4.348, 4.431, 23.255], [1.008, 5.938, 19.431], [5.644, 9.76, 19.662], [9.601, 5.725, 23.631], [2.598, 5.726, 23.629], [2.599, 8.536, 23.682], [7.859, 0.428, 21.672], [0.85, 5.678, 21.672], [9.6, 0.474, 23.629], [0.914, 10.359, 19.452], [6.849, 7.193, 15.857], [7.848, 2.957, 21.869], [3.08, 9.826, 19.168], [0.902, 1.093, 18.013], [9.29, 8.357, 13.266], [0.847, 8.206, 21.871], [8.522, 1.651, 15.339], [7.244, 8.916, 16.693], [2.596, 7.096, 22.156], [6.095, 7.095, 22.158], [0.848, 9.681, 23.257], [2.757, 7.002, 20.02], [0.328, 6.905, 14.824], [7.837, 8.662, 18.748], [4.353, 0.432, 21.671], [9.6, 3.284, 23.679], [7.848, 9.68, 23.256], [6.096, 3.285, 23.68], [0.851, 2.957, 21.867], [0.85, 4.43, 23.256], [7.583, 10.612, 19.574], [2.6, 3.284, 23.681], [2.575, 7.332, 16.042], [0.754, 8.07, 16.515], [6.097, 1.847, 22.156], [9.76, 6.873, 20.102], [1.06, 3.591, 16.672], [7.851, 4.43, 23.256], [4.308, 0.903, 19.546], [6.175, 1.637, 20.024], [4.361, 5.418, 19.58], [9.599, 1.844, 22.155], [4.349, 5.681, 21.67], [2.641, 4.539, 19.178], [8.581, 3.332, 13.871], [8.253, 5.749, 17.951], [7.425, 0.484, 17.556], [8.659, 6.779, 14.711], [9.225, 8.629, 16.156], [1.148, 9.693, 15.255], [4.055, 4.816, 15.848], [5.609, 0.598, 14.133], [1.872, 5.599, 13.119], [7.131, 9.907, 14.948], [0.682, 7.43, 12.506], [4.665, 7.051, 15.844], [1.754, 5.276, 15.343], [10.251, 1.666, 13.484], [4.383, 6.55, 17.982], [7.439, 5.421, 13.594], [2.27, 7.082, 10.859], [5.667, 4.479, 12.006], [4.084, 8.085, 11.813], [9.423, 10.195, 14.447]]}, "run_times": ["melt and quench of 2 cells with the learned potential PET-MAD, 64 runs (164 atoms): 2,868 to 4,470 s each on 4 vCPUs (AMD EPYC, Intel Xeon).", "r²SCAN relaxation in VASP, 128 runs (164 atoms): 917 to 5,126 s each on 16 vCPUs (AMD EPYC, Intel Xeon).", "HSE06 single point in VASP, 4 runs (164 atoms): 1,371 to 2,022 s each on 16 vCPUs (AMD EPYC, Intel Xeon)."]}